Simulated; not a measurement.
{"formula": "GeSe", "space_group": "I4/m", "property": "refractive index and optical absorption", "method": {"name": "r²SCAN+rVV10 by independent particles, moved to HSE06's gap, without excitons, local fields, phonons or spin–orbit coupling", "program": "dft", "known_error": "In our tests on 54 crystals with direct gaps over 1.2 eV, it missed the refractive index measured below the gap by 3% on average, while Abbe numbers were about a quarter too high, and absorption near the edge was often only half the measured."}, "notes": ["Local fields would lower the index and the absorption most for light polarised perpendicular to its chains.", "The onsets share the error of HSE06's gap. In our tests on 150 semiconductors to which it gave 1 to 4 eV, HSE06 missed the measured gap by 0.3 eV on average, and was up to about 1 eV too narrow in ionic ones.", "Coordinates of k are in the reciprocal axes of the conventional cell.", "The remaining notes are on the crystal's structure and ground state.", "The gap in r²SCAN+rVV10 is typically 20 to 30% too narrow, by our tests."], "caution": "Some of these results are doubtful; see the notes after them.", "structure": {"cell": {"a": 11.08, "c": 3.642}, "sites": [["Ge", "8h", 0.1151, 0.2132, 0], ["Se", "8h", 0.1358, 0.6589, 0]], "relaxed_in": "r²SCAN+rVV10", "starting_structure": "a calculated one from the Alexandria database"}, "values": {"refractive_index_at_long_wavelengths": 3.03, "electronic_permittivity": 9.19, "refractive_index_at_589_nm": 3.73, "refractive_index_at_589_nm_by_polarisation": {"across c": 3.93, "along c": 3.32}, "birefringence_at_long_wavelengths": 0.207, "birefringence_at_589_nm": 0.61, "abbe_number": null, "onset_of_direct_absorption_at_1_per_μm_eV": 1.82, "onset_above_band_gap_eV": 0.29, "onset_of_direct_absorption_at_10_per_μm_eV": 2.15, "direct_absorption_at_589_nm_per_μm": 7.7, "efficiency_of_an_ideal_solar_cell_0.5_μm_thick_by_direct_absorption_percent": 21.5}, "measured": ["Measured on GeSe (Pnma): refractive index 4.25 (at 589 nm)."], "ground_state": {"method": "r²SCAN+rVV10", "program": "dft", "energy_above_hull_meV_per_atom": 135, "magnetic_order": "none"}, "notes_on_the_results": {"notes": ["Every transition is moved up by 0.40 eV, which makes the least direct gap 1.73 eV, as in HSE06. The band gap in HSE06 is 1.54 eV, and without phonons nothing is absorbed between the two.", "The transition across r²SCAN+rVV10's least direct gap, at the zone-boundary point k = (1, 0, 0), is forbidden or nearly so: its Kane energy 2|p|²/m is under 0.01 eV. The first transition at that point whose mean Kane energy is 1 eV or more lies 0.91 eV higher.", "Some polarisation reaches 1 per μm at 1.81 eV, and at 2.08 eV all of them do, a spread of 0.27 eV. By axis, it is first reached at 1.81 eV across c and 2.08 eV along c.", "Up to 9 eV, the mean ε₂, smoothed by 0.1 eV, has a peak of 16 at 4.1 eV.", "Light of 589 nm lies above the direct gap, so the index there is the real part of a complex one, which we haven't tested and which can change fast with the wavelength. The mean index rises by 0.0285 from 656 to 486 nm, for an Abbe number of 95.8, which doesn't count, since the crystal absorbs at or near those wavelengths.", "Sunlight (AM1.5G) offers 27.7 mA/cm² above the band gap of 1.54 eV, of which a film 500 nm thick on a mirror, with no reflection at its front, absorbs 19.0 by direct transitions. With only the radiative loss of a perfect absorber with that gap, a film's efficiency would be 21.5%.", "The remaining notes are on the crystal's structure and ground state.", "The crystal lies 135 meV per atom above another structure of this formula, one from Alexandria in space group R-3m, whose strongest bonds, judged by their lengths, form layers.", "Another structure of this formula, a measured one (COD 1528768) in space group Pnma, whose strongest bonds, judged by their lengths, form layers, lies 106 meV per atom below the crystal."]}, "run_times": {"this_property": ["HSE06 single point with band energies (8 atoms, 81 k-points, bands at 7 k-points): 31 s on 16 vCPUs (Intel Xeon).", "r²SCAN+rVV10 single point with independent-particle optics (8 atoms, 81 k-points, 101 bands, k·p interpolation between the k-points): 46 s on 4 vCPUs (Intel Xeon).", "r²SCAN+rVV10 single point with independent-particle optics (8 atoms, 81 k-points, 1 k-point for the optics, 13 empty bands): 25 s on 4 vCPUs (Intel Xeon).", "Together these used 13 vCPU-minutes."]}}